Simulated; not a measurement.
{"series": "The residual resistivity of WSi2 (C11b) with Si on sites of W", "what_changes": "their number", "about": "These values are gathered from the members' own records, and the series may have further members that aren't given here. A pair of members is compared in the methods that have both. The methods disagree on it if two put it in opposite orders, each by more than any stated margin, and it's otherwise too close to tell if one is within that margin. Signs are counted likewise. A percentage is null where the mean size is within the margin. Agreement between methods doesn't show that they're right.", "quantities": [{"quantity": "the residual resistivity, in µΩ·cm", "methods_and_checks": ["The Kubo–Greenwood formula on plane-wave DFT in VASP, with our own extrapolation from an added scattering rate η to none, in three random supercells of about 200 sites, with their atoms at rest after relaxations by a learned potential and then PBEsol. The cells' scatter leaves a value unsure by several per cent or more, in all the methods alike, so close members' order is unsure. We didn't calculate whether a crystal would hold so much disorder. We compared about 680 of our results with about 3 defects for each 100 sites, in PBEsol, with the dilute limit by another method and program, which they needn't match exactly. In hosts with ample carriers, about 530 defects with no spin gave a median of 0.99 times that limit, with four fifths between 0.78 and 1.22 times, and all between 0.3 and 2.5. Another 70 weak scatterers, whose limit is under 5 µΩ·cm, gave 0.8 to 2.3 times, and 34 that were run with spin 0.2 to 1.9. In semimetals and other hosts with few carriers, 46 gave 0.1 to 3.3 times. That leaves out the cases that we call unresolved and ten whose guests lay in another place, and no larger amount was compared. The functionals share these errors, so their spread is no bound on them. This method narrowly passed its lab check on crystals. r²SCAN (or PBEsol, for three with moments) was off by a factor of 1.32 on average, where our limit for passing is 1.35, against the measured residual resistivities of 21 crystals with 2 to 26% of vacancies or solutes. It gave 0.6 to 1.3 times the measured value, but 3.5 times for one nitride whose perfect crystal is unstable. It put in the right order all ten pairs that differ only in amount, and whose measured values differ by over 20%. None had interstitials or exchanged atoms, and none was of NiAl, TiN, Ru, Mo, Rh or Ir."], "members": [{"member": "3.2 for each 100 of all its sites, which is 10% of its W sites", "note": "The perfect crystal has few or slow carriers, which so few k-points sample poorly, so with few or weak defects the value may be off severalfold.", "r²SCAN": 273.0, "PBEsol": 269.0, "LDA": 268.0}, {"member": "5.8 for each 100 of all its sites, which is 17% of its W sites", "note": "The perfect crystal has few or slow carriers, which so few k-points sample poorly, so with few or weak defects the value may be off severalfold.", "r²SCAN": 285.0, "PBEsol": 272.0, "LDA": 272.0}, {"member": "12.2 for each 100 of all its sites, which is 37% of its W sites", "note": "The perfect crystal has few or slow carriers, which so few k-points sample poorly, so with few or weak defects the value may be off severalfold. In the relaxation up to 17% of a cell's atoms on sites moved by over 0.6 Å, so the lattice has partly rebuilt itself, and the name says only how it began.", "r²SCAN": 186.0, "PBEsol": 176.0, "LDA": 176.0}], "agreement": {"margin": 2.0, "all methods": {"on_each_member's_sign": {"agree": 3, "disagree": 0}, "on_each_pair's_order": {"agree": 3, "disagree": 0}}, "PBEsol against r²SCAN": {"on_each_member's_sign": {"agree": 3, "disagree": 0}, "on_each_pair's_order": {"agree": 3, "disagree": 0}, "mean_difference": -9.0, "mean_absolute_difference_as_percent_of_the_mean_size": 3.6, "mean_absolute_difference_in_changes_between_members_as_percent_of_their_mean_size": 9.1}, "LDA against r²SCAN": {"on_each_member's_sign": {"agree": 3, "disagree": 0}, "on_each_pair's_order": {"agree": 3, "disagree": 0}, "mean_difference": -9.33, "mean_absolute_difference_as_percent_of_the_mean_size": 3.8, "mean_absolute_difference_in_changes_between_members_as_percent_of_their_mean_size": 8.1}}}]}